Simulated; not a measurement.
{"formula": "InPSeS3", "space_group": "P1", "property": "Seebeck coefficient against doping and temperature", "of": {"carriers": "electrons"}, "method": {"name": "Boltzmann equation at a constant relaxation time, on r²SCAN's bands with spin–orbit coupling and without rVV10", "program": "The DFT code and BoltzTraP2 26.3.1", "known_error": "In our only tests with gaps over 1 eV in r²SCAN, on three oxides and TiCoSb, whose gaps reach 2.2 eV, it fell short of all 14 measured coefficients, typically by a third."}, "notes": ["BoltzTraP2 interpolated the bands from 424 k-points that symmetry leaves distinct, and misses further points near the edges by about 1 meV.", "Each mass is that of one parabolic band with as many electrons and the same conductivity or Seebeck coefficient.", "The values without an axis are for grains of all orientations side by side. In so low a symmetry the axes are the conductivity's principal ones, which are found anew at each doping and temperature.", "While one sign of carrier conducts, the coefficient depends on how the relaxation time changes with energy, and not on its length. The second set of values has scattering in proportion to the density of states, which in doped crystals missed measurements by more, nearly always falling short, and sometimes had the wrong sign.", "Doping only moves the Fermi level in the static crystal's bands, which is crude at 10²¹ per cm³. Phonon drag and polarons are left out, and whether the crystal can be so doped or so heated isn't calculated.", "The remaining notes are on the crystal's structure and ground state.", "The gap in r²SCAN+rVV10 is typically 20 to 30% too narrow, by our tests."], "structure": {"cell": {"a": 5.692, "b": 5.763, "c": 6.046, "alpha": 117.24, "beta": 117.59, "gamma": 90.48}, "sites": [["In", "1a", 0, 0, 0], ["P", "1a", 0.2583, 0.7604, 0.5043], ["Se", "1a", 0.8713, 0.4353, 0.2512], ["S", "1a", 0.1811, 0.1072, 0.7406], ["S", "1a", 0.3733, 0.835, 0.2628], ["S", "1a", 0.5641, 0.6363, 0.7363]], "relaxed_in": "r²SCAN+rVV10", "starting_structure": "a calculated one from the Open Quantum Materials Database"}, "values": {"net_doping_per_cm3": [1e+18, 1e+19, 1e+20, 1e+21], "seebeck_coefficient_microvolt_per_K": {"300 K": [-528, -332, -158, -65], "600 K": [-646, -449, -260, -112], "900 K": [-713, -515, -321, -147]}, "seebeck_coefficient_with_scattering_by_density_of_states_microvolt_per_K": {"300 K": [-468, -274, -102, -9], "600 K": [-560, -363, -174, -30], "900 K": [-620, -423, -229, -61]}, "seebeck_coefficient_by_axis_microvolt_per_K": {"best conducting": {"300 K": [-524, -328, -153, -65], "600 K": [-640, -442, -254, -108], "900 K": [-707, -509, -315, -141]}, "second": {"300 K": [-528, -333, -165, -74], "600 K": [-664, -466, -277, -125], "900 K": [-731, -533, -338, -159]}, "third": {"300 K": [-537, -340, -159, -53], "600 K": [-637, -439, -248, -98], "900 K": [-700, -502, -307, -137]}}, "conductivity_over_relaxation_time_1e18_per_ohm_m_s": {"300 K": [0.025, 0.25, 2.5, 24], "600 K": [0.024, 0.24, 2.4, 21], "900 K": [0.021, 0.21, 2.1, 18]}, "conductivity_over_relaxation_time_by_axis_1e18_per_ohm_m_s": {"best conducting": {"300 K": [0.036, 0.36, 3.6, 33], "600 K": [0.034, 0.34, 3.3, 29], "900 K": [0.029, 0.29, 2.8, 24]}, "second": {"300 K": [0.02, 0.2, 2.1, 24], "600 K": [0.021, 0.21, 2.2, 22], "900 K": [0.02, 0.2, 2.0, 18]}, "third": {"300 K": [0.018, 0.18, 1.8, 15], "600 K": [0.017, 0.17, 1.7, 13], "900 K": [0.014, 0.14, 1.4, 11]}}, "fermi_level_above_the_conduction_band_bottom_eV": {"300 K": [-0.09, -0.03, 0.05, 0.22], "600 K": [-0.25, -0.12, 0.01, 0.19], "900 K": [-0.43, -0.25, -0.07, 0.15]}, "conductivity_mass_in_electron_masses": {"300 K": [1.1, 1.1, 1.1, 1.2], "600 K": [1.2, 1.2, 1.2, 1.3], "900 K": [1.3, 1.3, 1.4, 1.6]}, "seebeck_mass_in_electron_masses": {"300 K": [1.3, 1.3, 1.4, 2.2], "600 K": [1.6, 1.6, 1.7, 2.1], "900 K": [1.8, 1.8, 1.9, 2.0]}, "highest_power_factor_over_relaxation_time_1e10_W_per_m_K2_s": {"300 K": 10, "600 K": 27, "900 K": 38}, "doping_at_that_power_factor_per_cm3": {"300 K": 9e+20, "600 K": 8e+20, "900 K": 8e+20}, "seebeck_coefficient_at_that_power_factor_microvolt_per_K": {"300 K": -68, "600 K": -127, "900 K": -160}, "with_a_coefficient_of_at_least_100_microvolt_per_K": {"highest_power_factor_over_relaxation_time_1e10_W_per_m_K2_s": {"300 K": 8.0}, "doping_at_that_power_factor_per_cm3": {"300 K": 3e+20}, "seebeck_coefficient_at_that_power_factor_microvolt_per_K": {"300 K": -100}}, "gap_of_these_bands_eV": 2.45}, "ground_state": {"method": "r²SCAN+rVV10", "program": "dft", "energy_above_hull_meV_per_atom": 26, "magnetic_order": "none"}, "notes_on_the_results": {"notes": ["The bands have a gap of 2.45 eV, against a gap of 2.45 eV without spin–orbit coupling.", "Within 0.3 eV of their bottom, the conduction bands have minima at the zone-boundary point k = (0, 0, 0.5) (one valley), at Γ (one valley, 0.07 eV higher), at the zone-boundary point k = (0.5, 0.5, −0.5) (one valley, 0.14 eV higher) and at the zone-boundary point k = (0.5, −0.5, 0) (one valley, 0.17 eV higher). Here k is in the reciprocal axes of the conventional cell. Valleys with a barrier of under 15 meV between them count as one.", "The highest power factor is sought among the dopings of 10¹⁷ to 10²¹ per cm³ that give the coefficient the carriers' own sign, and leave the Fermi level within 0.5 eV of the gap. At 300 K its coefficient is under 100 μV/K in size, so the carriers' own conduction of heat would leave a poor thermoelectric."]}, "run_times": {"this_property": ["r²SCAN single point, 2 runs (6 atoms): 10 s (4×4×4 k-mesh) and 26 s (294 k-points) on 4 vCPUs (AMD EPYC).", "r²SCAN single point with band energies (6 atoms, 4×4×4 k-mesh, bands at 246 k-points): 13 s on 16 vCPUs (AMD EPYC).", "r²SCAN single point with band energies, 2 runs (6 atoms, 4×4×4 k-mesh): 11 s (bands at 15 k-points) and 16 s (bands at 44 k-points) on 4 vCPUs (AMD EPYC).", "r²SCAN+SOC single point with band energies, 3 runs (6 atoms, 4×4×4 k-mesh): from 12 s (bands at 14 k-points) to 38 s (bands at 148 k-points) on 16 vCPUs, summing to 63 s.", "BoltzTraP2, band interpolation and Boltzmann transport (6 atoms, 12 bands, 424 irreducible k-points): 16 s on 4 vCPUs (Intel Xeon).", "BoltzTraP2, band interpolation and search for valleys (6 atoms, 12 bands, 424 irreducible k-points): 7 s on 4 vCPUs (Intel Xeon).", "Together these used 26 vCPU-minutes."]}}